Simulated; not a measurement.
{"formula": "NbMoMn4", "space_group": "F-43m", "property": "electric field gradients and quadrupole couplings", "method": {"name": "r²SCAN", "program": "dft", "known_error": "In our tests on 74 crystals, none a known magnet or with a U, 83 quadrupole couplings lay typically 10% from the measured ones, but small ones can be far off, and in four salts with nearly degenerate d orbitals Fe's Mössbauer splittings were mostly 1.6 to 3 times too large."}, "notes": ["The gradients are for atoms at rest. Vzz is the tensor's principal value of largest size. A coupling is the size of eQVzz/h, for the isotope's tabulated quadrupole moment Q (Stone, IAEA, INDC(NDS)-0833, 2021).", "The gradients are those of the magnetic state, whose order, uneven filling of the orbitals or slight distortion can give a site a gradient or an asymmetry that the structure's symmetry forbids. Where it makes a site's atoms differ, the largest is given. An NQR line leaves out the hyperfine field of that order, which would split it.", "The remaining notes are on the crystal's structure and ground state.", "r²SCAN can give a metal moments that are too large, or that the real one lacks, and can choose the wrong order."], "caution": "Some of these results are doubtful; see the notes after them.", "values": {"sites": {"Nb": {"Vzz_1e21_V_per_m2": -1.08, "asymmetry": 0.9, "isotope": "93Nb", "quadrupole_coupling_size_MHz": 8.35, "highest_NQR_line_MHz": 1.3}, "Mo": {"Vzz_1e21_V_per_m2": 2.86, "asymmetry": 0.21, "isotope": "95Mo", "quadrupole_coupling_size_MHz": 1.52, "highest_NQR_line_MHz": 0.452}, "Mn": {"Vzz_1e21_V_per_m2": 1.1, "asymmetry": 0.37, "Vzz_axis": "at 87° to its shortest bond (to Mn)", "isotope": "55Mn", "quadrupole_coupling_size_MHz": 8.76, "highest_NQR_line_MHz": 2.56}}}, "structure": {"cell": {"a": 6.993}, "sites": [["Nb", "4a", 0, 0, 0], ["Mo", "4c", 0.25, 0.25, 0.25], ["Mn", "16e", 0.6249, 0.6249, 0.6249]], "relaxed_in": "r²SCAN", "starting_structure": "a calculated one from the Alexandria database"}, "ground_state": {"method": "r²SCAN", "program": "dft", "energy_above_hull_meV_per_atom": 101, "magnetic_order": "antiferromagnetic"}, "notes_on_the_results": {"notes": ["By Löwdin's projections, Mn's d orbitals hold 5.69 electrons, and dxy + dx²−y² − (dxz + dyz)/2 − dz² is +0.04, with z along the axis of Vzz. These counts move charge from anions to cations, so they compare only between sites with like neighbours, and to about 0.03 electron. A positive imbalance makes Vzz more positive, but uneven p orbitals, which aren't counted, often outweigh it.", "At Nb and Mo, a coarser mesh of k-points may change the gradient by up to a quarter, or by 0.04 × 10²¹ V/m² where it is small.", "Where the asymmetry is near 1, Vzz's sign and axis say little.", "The remaining notes are on the crystal's structure and ground state.", "In its magnetic order, a distortion strains the crystal by up to 0.4% and shifts atoms by up to 0.06 Å, which is averaged out in the structure that is given."]}, "run_times": {"this_property": ["r²SCAN single point with electric field gradients, 2 runs (12 atoms, spin-polarised): 31 s (500 k-points) and 72 s (1,134 k-points) on 16 vCPUs (AMD EPYC).", "r²SCAN single point (12 atoms, 500 k-points, spin-polarised): 38 s on 16 vCPUs (AMD EPYC).", "Together these used 38 vCPU-minutes."]}}